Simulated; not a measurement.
{"formula": "Y5AlSi5", "space_group": "Cmcm", "property": "optical response and colour of a metal", "method": {"name": "r²SCAN", "program": "dft", "known_error": "In our tests on 21 metals, its reflectance near 633 nm missed the measured one by 4 percentage points in the median, but by 19 to 28 in copper, TiN and AuAl₂, and in an earlier test by 38 in VN."}, "notes": ["The spectrum is that of independent particles, without local fields or spin–orbit coupling. The free electrons' damping isn't calculated, but taken as 0.1 eV. The transitions between bands are smeared by 0.1 eV, and their lifetimes, which would smooth peaks and dips, are left out.", "A reflectance is a flat surface's at normal incidence, and the colour is that of its mirror reflection in daylight. They and ε are means over polarisations. The film is free-standing and has that mean ε, and the sunlight is AM1.5G. The sphere is far smaller than the wavelength, and a value for a range is a mean over photon energy.", "The lowest plasmon is taken as the first energy at which ε₁ rises through zero with an ε₂ under 2, or under 5 if that zero is sharp. The strongest peak of energy loss can lie far higher. Over 8 eV ε₁ often grazes zero, so the plasmon can be many eV wide, and another zero could have counted. Its energy hasn't been tested against measurement."], "values": {"unscreened_plasma_energy_of_free_electrons_eV": 2.58, "least_unscreened_plasma_energy_over_polarisations_eV": 2.2, "polarisation_of_plasmon_and_onset": "along c", "lowest_plasmon_eV": 15.19, "interband_onset_eV": null, "reflectance_percent": {"450 nm": 45, "550 nm": 48, "633 nm": 47, "650 nm": 47}, "permittivity_at_633_nm": {"ε1": 7.1, "ε2": 18}, "interband_ε2": {"0.5 eV": 55, "0.75 eV": 24, "1 eV": 17, "1.25 eV": 14, "1.5 eV": 16, "2 eV": 18, "3 eV": 14, "5 eV": 9.6}, "colour_CIELAB": {"L*": 75, "a*": -2, "b*": 2, "C*": 3}, "sunlight_absorbed_by_an_opaque_piece_percent": 51, "daylight_through_a_10_nm_film_percent": 25, "width_of_hyperbolic_range_eV": 0.0, "absorption_of_a_small_sphere_in_water_um2_per_um3": {"400 to 700 nm": 13, "700 to 1350 nm": 6.0}, "mean_interband_ε2_from_800_to_2500_nm": 22}, "structure": {"cell": {"a": 4.181, "b": 10.517, "c": 21.137}, "sites": [["Y", "4c", 0, 0.2915, 0.25], ["Y", "8f", 0, 0.0075, 0.157], ["Y", "8f", 0, 0.2951, 0.0645], ["Al", "4a", 0, 0, 0], ["Si", "4c", 0, 0.5742, 0.25], ["Si", "8f", 0, 0.2761, 0.6584], ["Si", "8f", 0, 0.4131, 0.5653]], "relaxed_in": "r²SCAN", "starting_structure": "a guess, made by putting other elements into another crystal's structure, and relaxing or resizing it with learned potentials"}, "ground_state": {"method": "r²SCAN", "program": "dft", "energy_above_hull_meV_per_atom": 5, "magnetic_order": "none"}, "notes_on_the_results": {"notes": ["The free electrons' plasma energy is 2.58 eV (2.4 along a, 2.2 along b and 3.0 along c). The plasmon is given for light polarised along c, where the crystal conducts best. That polarisation's ε₁ first rises through zero at 1.21 eV, but with an ε₂ of 14 that is too damped to count as a plasmon. The lowest zero that is sharp, or has little loss, is the plasmon at 15.19 eV.", "Up to 8 eV, the mean ε₂ of the transitions between bands has a local peak of 18 at 1.9 eV. For light polarised along c, the ε₂ of the transitions between bands is already over 1 at 0.3 eV, the lowest energy that is looked at, so no onset is given. A clear window, in which it stays under 1 just above the plasmon, is looked for only where the plasmon lies under 5 eV.", "At 633 nm, depending on the polarisation, it reflects 44% along a, 47% along b and 50% along c, a contrast of 6 points.", "The absorption of a small sphere of it in water has no strong, clear peak between 0.5 and 5 eV, but rises to 55 μm² per μm³ by 5 eV. The sphere's plasmon needs ε₁ near −3.5 and a small ε₂.", "From 0.65 eV to 1.21 eV, ε₁ is negative for one polarisation and positive for another, and that is the widest of several such stretches. But to count as hyperbolic it has to be larger in size than ε₂ in both, and no such range is 0.05 eV wide. Within that stretch it comes nearest at 0.96 eV, where ε is 7.2 + 13i along a, −1.3 + 23i along b and −11 + 20i along c."]}, "run_times": {"this_property": ["r²SCAN single point with independent-particle optics (22 atoms, 150 k-points, 263 bands, k·p interpolation between the k-points): 1.9 min on 16 vCPUs (AMD EPYC)."]}}